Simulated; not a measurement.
{"formula": "KHI", "space_group": "R3m", "property": "Bader charges", "method": {"name": "r²SCAN+rVV10, with Bader's analysis of the density", "program": "our DFT code", "known_error": "In our tests on over 100 crystals, our DFT code's and VASP's mean charges of an element differed by 0.01 e in the median, and by about 0.3 e at most, in perchlorates, where our DFT code's match a calculation with all the electrons."}, "notes": ["A Bader charge is not an oxidation state: in a salt it's usually smaller, and in an alloy it also counts how the atoms share the space.", "Our own script averages the atoms' charges, and gives any maximum of the density on a bond between two like atoms of a non-metal or metalloid to those atoms.", "The values leave out spin–orbit coupling.", "The remaining notes are on the crystal's structure and ground state.", "The gap in r²SCAN+rVV10 is typically 20 to 30% too narrow, by our tests.", "With spin–orbit coupling a gap in r²SCAN+rVV10 is usually too narrow, so it needn't be nearer the real one than the gap without."], "structure": {"cell": {"a": 4.875, "c": 25.907}, "sites": [["K", "3a", 0, 0, 0], ["K", "3a", 0, 0, 0.1683], ["H", "3a", 0, 0, 0.3214], ["H", "3a", 0, 0, 0.3503], ["I", "3a", 0, 0, 0.5817], ["I", "3a", 0, 0, 0.754]], "relaxed_in": "r²SCAN+rVV10", "starting_structure": "a calculated one from the Alexandria database"}, "values": {"mean_charges_e": {"K": 0.83, "H": -0.02, "I": -0.81}, "mean_basin_volumes_Å3": {"K": 22.1, "H": 7.8, "I": 58.9}}, "ground_state": {"method": "r²SCAN+rVV10", "program": "our DFT code", "energy_above_hull_meV_per_atom": 7, "magnetic_order": "none"}, "run_times": {"this_property": ["Our DFT code, r²SCAN+rVV10 single point with Bader charges (6 atoms, 256 k-points): 20 s on 4 vCPUs (Intel Xeon)."]}}